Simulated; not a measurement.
{"material": "R-3m Bi(0001) on P6₃/mmc Zn(0001)", "family": "joints between two conductors", "design": {"substrate": "Zn", "film": "Bi", "fit": 1}, "method": "One abrupt interface between two stoichiometric slabs in vacuum, at 0 K, with the film strained to the substrate. Indices are on the axes of each space group's standard setting. Each crystal was relaxed beforehand in r²SCAN+rVV10 in VASP. The learned potential PET-MAD ranked its faces and endings, and with D3 chose the arrangement, and but for magnetic metals and some other magnets set the film's thinning and inner displacements and each slab's far face, which DFT holds as they are. r²SCAN+rVV10 in our DFT code (PAW, 480 eV, dipole correction) relaxed up to 6 Å on each side of the interface, and the same atoms of each slab alone, for up to three pairs of endings. The values are those of the pair with the highest work of separation less the cost of its two cuts, which is the potential's less what the bare slabs gain in DFT.", "check_against_measurements": {"summary": "The works were compared with published values for 30 pairs. The 6 pairs of solid elements, whose values rest on estimated surface energies, were 0.27 J/m² off (root mean square), but the 24 of a metal on a carbide, nitride or boride, mostly measured as liquid drops and then raised by 28% (the median by which the solid metals' calculated surface energies exceed their liquids' measured surface tensions), were 1.3 J/m² too high on average, and their differences hardly beat predicting none (1.15 against 1.26 J/m²). The work functions of 41 faces, nearly all of elements, were 0.31 eV off, and 0.11 eV too low on average. Works between other compounds, and the distance, are unchecked. About a fifth of the library was added after this comparison: most of its magnets, ordered alloys and semimetals, every crystal of over 24 atoms, and those with Pr, Nd or a noble gas.", "properties": {"work of separation": {"bar": "missed, with an error in a change of 1.18 J/m², against a bar of 0.45 and 1.44 for predicting no change", "least_change_taken_as_resolved": "1.45 J/m²"}, "contact potential": {"bar": "missed, with an error in a change of 0.41 eV, against a bar of 0.30 and 0.82 for predicting no change", "least_change_taken_as_resolved": "0.45 eV"}}}, "warnings": ["Nothing tests how far the two crystals would react in time, or whether this interface could be grown. Other faces, endings or oxygen contents can give very different values."], "caution": "Some of these results are doubtful; see the notes after them.", "substrate": {"formula": "Zn", "space_group": "P6_3/mmc", "lattice_lengths_A": [2.628, 2.628, 4.727], "face": "(0001)", "cells_in_the_ending": 1, "outer_planes_before_relaxing": "Zn, Zn at 2.4 Å", "bare_work_function_eV": 4.27}, "film": {"formula": "Bi", "space_group": "R-3m", "lattice_lengths_A": [4.524, 4.524, 12.052], "face": "(0001)", "cells_in_the_ending": 1, "outer_planes_before_relaxing": "Bi, Bi at 1.6 Å", "note": "The lattice lengths are the unstrained crystal's, and the bare levels the strained film's.", "bare_work_function_eV": 4.16}, "fit": "1 cell of Bi(0001) on 3 of Zn(0001), with [11-20] along [1-100], in 17.9 Å² and 21 atoms; the film is strained by +0.6% and +0.6% in the plane and −0.6% along its normal", "values": {"work_of_separation_J_per_m2": 0.58, "shortest_distance_across_A": 2.92, "contact_potential_eV": -0.11}, "standard_errors": {}, "definitions": {"work_of_separation_J_per_m2": "The energy to part the interface into two relaxed slabs, with the film still strained.", "shortest_distance_across_A": "The shortest distance between an atom of the substrate and one of the film.", "contact_potential_eV": "The film's work function less the substrate's, on the bare faces that join."}, "search": ["the learned potential PET-MAD, with D3's dispersion, relaxed 32 placings, and has a work of separation of 0.71 J/m² for this one", "Zn ends, before relaxing and in one cell of its face, in Zn, Zn at 2.4 Å", "Bi ends, before relaxing and in one cell of its face, in Bi, Bi at 1.6 Å"], "other_endings": [], "bonding": "shortest distance across 2.92 Å (Bi–Zn, the film's atom first); contacts within 1.17 times their covalent radii and 0.7 Å of both atoms' shortest: Bi–Zn 5.6 per nm² at 2.92 Å", "structure": {"cell_A": [[0.0, 4.551, 0.0], [-3.942, -2.276, 0.0], [0.0, 0.0, 35.84]], "symbols": "Zn Zn Zn Zn Zn Zn Zn Zn Zn Zn Zn Zn Zn Zn Zn Bi Bi Bi Bi Bi Bi", "substrate_atoms": 15, "positions_from_the_learned_potential_A": [[-1.32, 0.76, 6.9], [-2.63, 1.52, 9.27], [-1.31, 0.76, 11.57], [-2.62, 1.51, 13.88], [-1.31, 0.75, 16.4], [-2.64, -1.52, 6.9], [-0.0, 1.52, 9.27], [-2.63, -1.52, 11.57], [-0.0, 1.51, 13.88], [-2.63, -1.52, 16.21], [-0.01, 3.03, 6.9], [-1.32, -0.76, 9.27], [0.0, 3.03, 11.57], [-1.31, -0.75, 13.87], [-0.0, 3.04, 16.23], [-2.73, -1.36, 28.94], [-0.11, 3.19, 27.36], [-1.43, 0.9, 24.82], [-2.74, -1.37, 23.24], [-0.11, 3.18, 20.85], [-1.42, 0.9, 19.28]], "relaxed_positions_A": [[-1.32, 0.76, 6.9], [-2.63, 1.52, 9.27], [-1.31, 0.76, 11.57], [-2.63, 1.52, 13.87], [-1.31, 0.76, 16.35], [-2.64, -1.52, 6.9], [-0.0, 1.52, 9.27], [-2.63, -1.52, 11.57], [-0.01, 1.52, 13.88], [-2.63, -1.51, 16.23], [-0.01, 3.03, 6.9], [-1.32, -0.76, 9.27], [0.0, 3.03, 11.57], [-1.33, -0.75, 13.87], [-0.0, 3.04, 16.23], [-2.72, -1.36, 28.99], [-0.09, 3.2, 27.41], [-1.41, 0.91, 24.87], [-2.73, -1.38, 23.26], [-0.1, 3.16, 20.87], [-1.42, 0.87, 19.26]], "largest_force_eV_per_A": 0.03}, "notes_on_the_results": {"warnings": ["Bi has few states at its Fermi level, which its faces, strain or doping can therefore move, and it's calculated without spin–orbit coupling."]}, "run_times": ["structure search with the learned potential PET-MAD and D3 (21 atoms): 47 s on 16 vCPUs (AMD EPYC).", "r²SCAN+rVV10 relaxation of a slab in our DFT code, 3 runs (6 to 21 atoms): 26 to 49 s each on 16 vCPUs (Intel Xeon).", "r²SCAN+rVV10 single point of a slab in our DFT code, 3 runs (6 to 21 atoms): 29 to 184 s each on 16 vCPUs (Intel Xeon)."]}